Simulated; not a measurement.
{"formula": "Ag3Pd3Te8", "space_group": "R-3m", "property": "orbital make-up of the electronic states", "method": {"name": "r²SCAN+rVV10, with Löwdin's projections of the states", "program": "our DFT code", "known_error": "In our tests on 61 crystals, our DFT code and VASP agreed within 0.05 eV on a centre and 1 point on a share nine times in ten, but another choice of orbitals often changes a share by 10 to 60% of itself, and typically moves a centre by 0.1 eV, or by 0.3 for an early metal's d and 0.7 for a metal's p."}, "notes": ["Our DFT code projects the states on free atoms' orbitals, made orthogonal by Löwdin's method, and our own script averages over energy, so counts and shares are approximate.", "A shell's centre is the mean energy of the middle 80% of its filled states, over all its element's atoms, and its marks are the means around their 10% and 90% points. Its count includes its share of the bonds, so a formally empty shell has one too.", "Energies are from the Fermi level, and states are counted down to −12 eV, or −17 for Te 5s and Te 5p. A shell may have gaps between its marks, so its centre is a mean and needn't be a level. Weight in a distant band can pull a mark far out, and the centre too.", "Densities of states are of both spins, and are converged to about 5%, except beside narrow peaks and in dips. Those at the Fermi level are averaged over about 0.1 eV, so beside a steep edge they take in its tail.", "The rest of the states lies in shells that aren't named, such as most elements' outer s, or in no orbital, as between the atoms. Most metals' empty p shells aren't projected on, so their neighbours' counts and shares take in part of that weight.", "These states are calculated without spin–orbit coupling, which would split Te 5p."], "structure": {"cell": {"a": 8.105, "c": 19.92}, "sites": [["Ag", "3a", 0, 0, 0], ["Ag", "6c", 0, 0, 0.3747], ["Pd", "9d", 0.5, 0, 0.5], ["Te", "6c", 0, 0, 0.2365], ["Te", "18h", 0.1529, 0.8471, 0.0917]], "relaxed_in": "r²SCAN+rVV10", "starting_structure": "a calculated one from the Alexandria database"}, "values": {"filled_shells": {"Ag 4d": {"electrons_per_atom": 9.8, "centre_eV": -4.84, "lower_mark_eV": -5.7, "upper_mark_eV": -3.4}, "Pd 4d": {"electrons_per_atom": 9.1, "centre_eV": -3.92, "lower_mark_eV": -5.4, "upper_mark_eV": -2.3}, "Te 5s": {"electrons_per_atom": 1.9, "centre_eV": -11.68, "lower_mark_eV": -12.6, "upper_mark_eV": -7.5}, "Te 5p": {"electrons_per_atom": 4.3, "centre_eV": -3.2, "lower_mark_eV": -5.7, "upper_mark_eV": -0.7}}, "states_at_the_fermi_level_per_eV_per_atom": 0.69, "mean_states_per_eV_per_atom_in_ranges_from_the_fermi_level": {"−1.5 to 0 eV": 0.45, "−0.3 to 0 eV": 0.56, "0 to 0.3 eV": 0.67, "0 to 1.5 eV": 0.62}, "shares_at_the_fermi_level_percent": {"Te 5p": 72, "Pd 4d": 14, "Ag 4d": 6, "Te 5s": 3, "the rest": 5}, "states_at_the_fermi_level_per_eV_per_atom_of_its_element": {"Ag 4d": 0.2, "Pd 4d": 0.45, "Te 5s": 0.038, "Te 5p": 0.87}}, "ground_state": {"method": "r²SCAN+rVV10", "program": "our DFT code", "energy_above_hull_meV_per_atom": 111, "magnetic_order": "none"}, "notes_on_the_results": {"notes": ["Within 1.5 eV of the Fermi level the density of states, per eV and atom and averaged over about 0.1 eV, is highest (0.69) at +1.30 eV. It stays above half of that from −0.93 to +1.48 eV. Within 1.5 eV of the Fermi level it is lowest (0.19) at the upper end of that range."]}, "run_times": {"this_property": ["Our DFT code, r²SCAN+rVV10 single point with density of states (14 atoms, 6×6×6 k-mesh, 10×10×10 k-mesh for the density of states): 69 s on 16 vCPUs (Intel Xeon)."]}}